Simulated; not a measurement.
{"property": "binding energies and charge levels of a defect pair", "host": "monoclinic HfO₂", "formula": "HfO2", "space_group": "P2_1/c", "defect": "Lu on a site of Hf next to N on a site of O", "symbol": "Lu_Hf–N_O", "method": "The defects' values and the gaps are calculated by DFT, and not measured. The main ones are the hybrid HSE06's, with PBE0's and r²SCAN's beside them where those were obtained. The program is the DFT code, a plane-wave PAW code, at 420 eV, with one mean-value k-point in each supercell. In every functional the cell is held at r²SCAN's lattice, and the host's sites and the distances between them are r²SCAN's. At each charge r²SCAN relaxed many starts in the small cell (sites, bonds made or broken, spins and random moves), and the best of those in the main cell. HSE06 then relaxed the best few at the charges that might be stable, with further starts where a carrier might settle on one atom. PBE0, whose gap is wider, relaxed HSE06's lowest states again. Charged cells have Kumagai and Oba's correction (Phys. Rev. B 89, 195205), by our own code, with the static permittivity. Band edges are the perfect crystal's in the same functional, a hybrid's from a coarse mesh plus r²SCAN's change to a fine one, and they aren't shifted to the measured gap. As a check of the size, r²SCAN's lowest structures were relaxed again in the large cell. There is no spin–orbit coupling, dispersion term or vibrational energy. Each run's spin is collinear and fixed. Open shells with no net spin were tried only on dangling bonds in a covalent crystal, or where some moments had turned over by themselves. Holes on separate anions were mostly tried only with parallel spins, so their net spin is undecided.", "known_error": "Against 60 measured levels of pairs, most of them in Si and none a deep one in an oxide, this method's HSE06 missed by 0.09 eV on average and by at most 0.42, so close levels or spins may be in the wrong order, and 14 of the 60 came out metastable or at or beyond a band's edge. Against 18 measured binding energies HSE06 missed by 0.21 eV on average and by at most 0.74, nearly always binding too strongly. Other functionals' values weren't checked against measurements. Levels in wide-gap oxides and nitrides are probably less sure, since they move with the share of exact exchange. The large cell moved about 95% of r²SCAN's levels and bindings by 0.09 eV or less, though it tends to move a layered host's further. Searching 61 defects again, with three times the random moves, found a lower state in HSE06 for 5 of them, by 0.2 to 0.5 eV, and at 7 of 183 stable charges.", "definitions": "The two parts are nearest neighbours of their kinds of site, and an interstitial lies beside its partner or on an atom beside it. A binding energy is the separate parts' energy less the pair's, so it's positive where they attract. At a fixed charge the parts share it in the cheapest way that their counted states allow, which may leave a hole (h⁺) or an electron (e⁻) to the crystal. At a given Fermi level each has its own stable charge, and electrons come and go at that level. A neutral defect is the lowest of its neutral state and its charged ones with their carriers given to the crystal, at the band's edge or self-trapped. Each charge has the lowest sites, shape and spin that were found for it, so a level may join states on unlike sites. Levels are thermodynamic. Stable charges, structures and unlabelled values are HSE06's. A level at or just beyond an edge is of a localised state, and may lie inside the real gap, above all where HSE06's is too narrow. Another functional's values are for the same charges, from its own valence band, and may lie outside its own gap. They're left out where no such state was obtained in it, or its lowest isn't counted. A state isn't counted if a carrier has over 30% of its weight spread on the far half of the atoms, so shallow, hydrogen-like levels are missing, and such a donor or acceptor shows as charged across the gap. Nor is one in which the host breaks down at an extreme charge, by joining its anions with more holes than the parts bring or by further atoms leaving their sites, though most that have a milder charge's shape do count, as do most pairs with v_O at +2. Such states weren't searched in full. A state's energy is its cell's less the perfect cell's, with its electrons exchanged at the valence band's top and no reservoir for its atoms. Its nearest atoms are in Å from its middle. An atom's moment is the spin in its share of the cell, which can be a neighbour's dangling bond's. A small v is a vacancy.", "notes_with_values_in_HSE06_unless_they_name_another_method": ["Some of these results are doubtful; see the notes after them."], "band_gap_eV": {"HSE06": 5.69, "PBE0": 6.45, "r2SCAN": 4.59}, "binding_energies": {"at_fixed_charge": [{"reaction": "Lu_Hf(0) + N_O(+5) → Lu_Hf–N_O(+5)", "binding_eV": {"HSE06": 1.22, "PBE0": 1.23}}, {"reaction": "Lu_Hf(-1) + N_O(+5) → Lu_Hf–N_O(+4)", "binding_eV": {"HSE06": 1.33, "PBE0": 1.33, "r2SCAN": 1.32, "r2SCAN_in_the_large_cell": 1.31}}, {"reaction": "Lu_Hf(-1) + N_O(+4) → Lu_Hf–N_O(+3)", "binding_eV": {"HSE06": 1.16, "PBE0": 1.16, "r2SCAN": 1.19, "r2SCAN_in_the_large_cell": 1.2}}, {"reaction": "Lu_Hf(-1) + N_O(+3) → Lu_Hf–N_O(+2)", "binding_eV": {"HSE06": 1.03, "PBE0": 1.04, "r2SCAN": 1.0, "r2SCAN_in_the_large_cell": 1.03}}, {"reaction": "Lu_Hf(-1) + N_O(+2) → Lu_Hf–N_O(+1)", "binding_eV": {"HSE06": 0.61, "PBE0": 0.61, "r2SCAN": 0.6, "r2SCAN_in_the_large_cell": 0.61}}, {"reaction": "Lu_Hf(-1) + N_O(-1) → Lu_Hf–N_O(-2)", "binding_eV": {"HSE06": -0.4, "PBE0": -0.4, "r2SCAN": -0.38, "r2SCAN_in_the_large_cell": -0.39}}], "by_fermi_level_in_HSE06": [{"fermi_level": "the host's own trapped hole's", "reaction": "Lu_Hf(+1) + N_O(+6) + 2 e⁻ → Lu_Hf–N_O(+5)", "doubt": "Undecided, since in HSE06 it would move by -0.8 eV with the rearranged states that aren't counted.", "binding_eV": {"HSE06": 0.98}}, {"fermi_level": "mid-gap", "reaction": "Lu_Hf(-1) + N_O(-1) → Lu_Hf–N_O(-2)", "binding_eV": {"HSE06": -0.4}}, {"fermi_level": "the conduction band's bottom", "reaction": "Lu_Hf(-1) + N_O(-1) → Lu_Hf–N_O(-2)", "binding_eV": {"HSE06": -0.4}}], "between_neutral_defects_in_HSE06": {"binding_eV": {"HSE06": 1.48}, "with_their_carriers_in_the_crystal": []}, "further_apart_in_r2SCAN": {"charge": -2, "about": "Some pairings beyond nearest neighbours, on the nearest pair's kinds of site, each relaxed once at its spin, with no search. A negative energy means that it's bound more strongly.", "pairings": [{"sites_apart_Å": 3.84, "energy_above_the_nearest_pair_eV": {"r2SCAN": -0.2}}, {"sites_apart_Å": 4.02, "energy_above_the_nearest_pair_eV": {"r2SCAN": -0.2}}, {"sites_apart_Å": 4.24, "energy_above_the_nearest_pair_eV": {"r2SCAN": -0.2}}, {"sites_apart_Å": 4.36, "energy_above_the_nearest_pair_eV": {"r2SCAN": -0.21}}, {"sites_apart_Å": 4.45, "energy_above_the_nearest_pair_eV": {"r2SCAN": -0.19}}, {"sites_apart_Å": 4.49, "energy_above_the_nearest_pair_eV": {"r2SCAN": -0.12}}, {"sites_apart_Å": 4.6, "energy_above_the_nearest_pair_eV": {"r2SCAN": -0.2}}, {"sites_apart_Å": 4.92, "energy_above_the_nearest_pair_eV": {"r2SCAN": -0.24}}]}}, "stable_charges_in_HSE06": [5, 4, 3, 2, 1, -2], "charge_transition_levels": [{"transition": "(+5/+4)", "above_valence_band_eV": {"HSE06": 0.38, "PBE0": 0.76, "r2SCAN": -0.54, "r2SCAN_in_the_large_cell": -0.51}, "below_conduction_band_in_HSE06_eV": 5.3}, {"transition": "(+4/+3)", "above_valence_band_eV": {"HSE06": 0.7, "PBE0": 1.07, "r2SCAN": -0.02, "r2SCAN_in_the_large_cell": -0.03}, "below_conduction_band_in_HSE06_eV": 4.99}, {"transition": "(+3/+2)", "above_valence_band_eV": {"HSE06": 1.44, "PBE0": 1.82, "r2SCAN": 0.7, "r2SCAN_in_the_large_cell": 0.68}, "below_conduction_band_in_HSE06_eV": 4.24}, {"transition": "(+2/+1)", "above_valence_band_eV": {"HSE06": 1.63, "PBE0": 2.01, "r2SCAN": 0.76, "r2SCAN_in_the_large_cell": 0.75}, "below_conduction_band_in_HSE06_eV": 4.06}, {"transition": "(+1/-2)", "above_valence_band_eV": {"HSE06": 2.05, "PBE0": 2.44, "r2SCAN": 1.26, "r2SCAN_in_the_large_cell": 1.27}, "below_conduction_band_in_HSE06_eV": 3.64}], "levels_of_metastable_charges_between": [{"transition": "(+1/0)", "above_valence_band_eV": {"HSE06": 2.2, "r2SCAN": 1.48}, "below_conduction_band_in_HSE06_eV": 3.48}, {"transition": "(0/-1)", "above_valence_band_eV": {"HSE06": 2.07, "r2SCAN": 1.11}, "below_conduction_band_in_HSE06_eV": 3.62}, {"transition": "(-1/-2)", "above_valence_band_eV": {"HSE06": 1.88, "r2SCAN": 1.18}, "below_conduction_band_in_HSE06_eV": 3.81}], "parts_alone": {"Lu_Hf": {"stable_charges_in_HSE06": [1, 0, -1], "charge_transition_levels": [{"transition": "(+1/0)", "above_valence_band_eV": {"HSE06": 0.24, "PBE0": 0.62}, "below_conduction_band_in_HSE06_eV": 5.45}, {"transition": "(0/-1)", "above_valence_band_eV": {"HSE06": 0.49, "PBE0": 0.87}, "below_conduction_band_in_HSE06_eV": 5.2}]}, "N_O": {"stable_charges_in_HSE06": [6, 5, 4, 2, -1], "charge_transition_levels": [{"transition": "(+6/+5)", "above_valence_band_eV": {"HSE06": 0.22, "PBE0": 0.6, "r2SCAN": -0.72, "r2SCAN_in_the_large_cell": -0.7}, "below_conduction_band_in_HSE06_eV": 5.47}, {"transition": "(+5/+4)", "above_valence_band_eV": {"HSE06": 0.53, "PBE0": 0.91, "r2SCAN": -0.15, "r2SCAN_in_the_large_cell": -0.15}, "below_conduction_band_in_HSE06_eV": 5.15}, {"transition": "(+4/+2)", "above_valence_band_eV": {"HSE06": 1.26, "PBE0": 1.64, "r2SCAN": 0.43, "r2SCAN_in_the_large_cell": 0.42}, "below_conduction_band_in_HSE06_eV": 4.43}, {"transition": "(+2/-1)", "above_valence_band_eV": {"HSE06": 1.71, "PBE0": 2.1, "r2SCAN": 0.93, "r2SCAN_in_the_large_cell": 0.94}, "below_conduction_band_in_HSE06_eV": 3.97}], "levels_of_metastable_charges_between": [{"transition": "(+4/+3)", "above_valence_band_eV": {"HSE06": 1.31, "PBE0": 1.7, "r2SCAN": 0.51, "r2SCAN_in_the_large_cell": 0.51}, "below_conduction_band_in_HSE06_eV": 4.37}, {"transition": "(+3/+2)", "above_valence_band_eV": {"HSE06": 1.21, "PBE0": 1.58, "r2SCAN": 0.35, "r2SCAN_in_the_large_cell": 0.33}, "below_conduction_band_in_HSE06_eV": 4.48}, {"transition": "(+2/+1)", "above_valence_band_eV": {"HSE06": 1.81, "PBE0": 2.2, "r2SCAN": 1.09, "r2SCAN_in_the_large_cell": 1.09}, "below_conduction_band_in_HSE06_eV": 3.87}, {"transition": "(+1/0)", "above_valence_band_eV": {"HSE06": 1.75, "PBE0": 2.12, "r2SCAN": 0.8, "r2SCAN_in_the_large_cell": 0.82}, "below_conduction_band_in_HSE06_eV": 3.94}, {"transition": "(0/-1)", "above_valence_band_eV": {"HSE06": 1.58, "PBE0": 1.98, "r2SCAN": 0.89, "r2SCAN_in_the_large_cell": 0.9}, "below_conduction_band_in_HSE06_eV": 4.11}]}}, "states": [{"method": "HSE06", "charge": 5, "stable_for_fermi_levels_eV": [0.0, 0.38], "net_spin_μB": 1, "structure": "One O lies between the sites, with 1 N at 1.29 Å, 5 O at 2.21 to 2.70 Å, 1 Lu at 2.23 Å and 1 Hf at 2.65 Å. One Lu lies 0.36 Å from a 7-fold site of Hf, with 6 O at 2.10 to 2.23 Å and 1 N at 2.70 Å. One N lies between the sites, with 3 O at 1.29 to 1.33 Å, 2 Hf at 2.60 to 2.92 Å and 1 Lu at 2.70 Å. A 3-fold site of O is empty, 1.19 Å from the O, 2.33 Å from the Lu and 2.09 Å from the N. A 3-fold site of O is empty, 1.84 Å from the O, 2.31 Å from the Lu and 2.38 Å from the N. The two empty sites are 2.83 Å apart. Its largest moments, in μB, are 0.47 on N, 0.20 on O, 0.14 on O and 0.11 on O.", "energy_eV": {"HSE06": 1171.294}, "of_which_Kumagai_Oba_correction_eV": 2.178, "nearest_atoms": ["O 0.52 0.30 -0.18", "Lu -1.46 -0.18 0.72", "N 0.31 -0.30 -1.31", "O 0.49 0.44 -2.39", "O 0.82 -1.52 -1.45", "O -2.85 1.06 1.69", "O -2.32 -1.73 1.88", "O 2.55 -1.61 1.65", "O -0.31 0.59 2.37", "O -1.88 -1.67 -0.83", "Hf 1.93 2.51 0.19", "O -2.16 1.01 -1.02", "Hf 1.90 -2.93 0.15", "Hf 1.35 -0.42 2.91", "Hf -0.85 2.26 -2.08", "O 0.97 2.97 -1.63", "Hf 2.57 -0.55 -2.57", "O 2.92 0.90 -1.06", "O 0.06 -3.61 -0.11", "O 0.54 3.81 0.90", "O 0.15 -1.98 3.41", "O 2.40 1.04 1.59", "O -1.77 3.60 -0.82", "O -1.31 -1.67 -3.40"]}, {"method": "HSE06", "charge": 4, "stable_for_fermi_levels_eV": [0.38, 0.7], "net_spin_μB": 0, "structure": "One O lies between the sites, with 1 N at 1.23 Å, 3 O at 2.13 to 2.57 Å, 1 Hf at 2.30 Å and 1 Lu at 2.40 Å. One Lu lies on a 7-fold site of Hf, with 6 O at 2.07 to 2.40 Å and 1 N at 2.93 Å. One N lies between the sites, with 2 O at 1.22 to 1.23 Å, 1 Hf at 2.22 Å and 1 Lu at 2.93 Å. A 3-fold site of O is empty, 1.09 Å from the O, 2.26 Å from the Lu and 2.31 Å from the N. A 3-fold site of O is empty, 1.95 Å from the O, 2.29 Å from the Lu and 1.45 Å from the N. The two empty sites are 2.79 Å apart. Of the host's other atoms, these have drawn apart: Hf–O from 2.05 to 2.71 Å.", "energy_eV": {"HSE06": 1171.677}, "of_which_Kumagai_Oba_correction_eV": 1.395, "nearest_atoms": ["O -0.41 0.61 0.25", "Lu 0.89 -1.37 0.65", "N -0.13 0.89 -0.92", "O -0.87 1.62 -1.57", "O 1.53 -2.69 2.11", "O -1.04 -2.10 0.21", "O 1.92 -2.78 -0.60", "Hf 1.72 1.03 -2.14", "O 1.74 -0.04 2.23", "O 2.35 -0.08 -0.49", "Hf -2.36 1.55 1.03", "Hf 0.42 1.12 3.35", "Hf -1.93 -1.70 -1.61", "O -1.36 2.00 2.81", "O 0.45 0.30 -3.56", "O -1.07 3.09 0.44", "O -2.82 -0.01 -0.39", "O 1.88 2.47 -0.61", "O -0.77 -0.46 3.83", "O -0.49 -2.95 -2.29", "O 1.37 2.56 2.00", "O -2.31 -0.16 -2.98", "O -3.18 -0.06 2.21"], "next_state_found": {"method": "HSE06", "higher_by_eV": {"HSE06": 0.13}, "net_spin_μB": 0, "structure": "One Lu lies on a 7-fold site of Hf, with 6 O at 2.14 to 2.28 Å and 1 N at 2.47 Å. One N lies between the sites, with 2 O at 1.24 to 1.25 Å, 1 Lu at 2.47 Å and 1 Hf at 2.72 Å. A 3-fold site of O is empty, 2.25 Å from the Lu and 2.25 Å from the N. Those two atoms are 2.47 Å apart. Of the host's other atoms, these have drawn apart: Hf–O from 2.14 to 2.82 Å."}}, {"method": "HSE06", "charge": 3, "stable_for_fermi_levels_eV": [0.7, 1.44], "net_spin_μB": 1, "structure": "One O lies between the sites, with 1 N at 1.31 Å, 1 Hf at 2.23 Å, 4 O at 2.24 to 2.81 Å and 1 Lu at 2.33 Å. One Lu lies on a 7-fold site of Hf, with 6 O at 2.10 to 2.33 Å and 1 N at 2.75 Å. One N lies between the sites, with 2 O at 1.31 to 1.35 Å, 2 Hf at 2.31 to 2.60 Å and 1 Lu at 2.75 Å. A 3-fold site of O is empty, 1.06 Å from the O, 2.22 Å from the Lu and 2.34 Å from the N. A 3-fold site of O is empty, 1.97 Å from the O, 2.26 Å from the Lu and 1.08 Å from the N. The two empty sites are 2.79 Å apart. Its largest moments, in μB, are 0.52 on N, 0.21 on O and 0.16 on O.", "energy_eV": {"HSE06": 1172.378}, "of_which_Kumagai_Oba_correction_eV": 0.755, "nearest_atoms": ["O -0.34 0.68 0.30", "Lu 0.93 -1.24 0.66", "N -0.36 0.53 -1.01", "O -0.57 1.67 -1.70", "O 1.58 -2.60 2.12", "O -0.98 -2.06 0.25", "O 1.98 -2.67 -0.59", "Hf -2.23 1.61 1.03", "O 1.82 0.04 2.26", "Hf -1.80 -1.56 -1.58", "O 2.38 0.04 -0.48", "Hf 1.60 1.14 -2.07", "Hf 0.48 1.20 3.37", "O -1.28 2.08 2.84", "O 0.51 0.37 -3.68", "O -2.80 0.07 -0.37", "O -1.02 3.20 0.45", "O -0.71 -0.39 3.85", "O -0.41 -2.85 -2.28", "O -2.28 -0.07 -2.98", "O 1.44 2.65 2.03", "O -3.12 0.01 2.23"], "next_state_found": {"method": "HSE06", "higher_by_eV": {"HSE06": 0.11}, "net_spin_μB": 1, "structure": "One O lies between the sites, with 1 N at 1.34 Å, 6 O at 2.24 to 2.85 Å and 2 Hf at 2.27 to 2.28 Å. One Lu lies 0.30 Å from a 7-fold site of Hf, with 6 O at 2.12 to 2.30 Å and 1 N at 2.39 Å. One N lies between the sites, with 2 O at 1.33 to 1.34 Å, 1 Lu at 2.39 Å and 3 Hf at 2.45 to 2.93 Å. A 3-fold site of O is empty, 1.94 Å from the O, 2.29 Å from the Lu and 1.06 Å from the N. A 3-fold site of O is empty, 1.02 Å from the O, 3.96 Å from the Lu and 2.34 Å from the N. The two empty sites are 2.79 Å apart. Its largest moments, in μB, are 0.55 on N, 0.18 on O and 0.16 on O."}}, {"method": "HSE06", "charge": 2, "stable_for_fermi_levels_eV": [1.44, 1.63], "net_spin_μB": 0, "structure": "One O lies between the sites, with 1 N at 1.42 Å, 1 Hf at 2.17 Å, 1 Lu at 2.26 Å and 4 O at 2.35 to 2.80 Å. One Lu lies on a 7-fold site of Hf, with 6 O at 2.12 to 2.26 Å and 1 N at 2.70 Å. One N lies 0.95 Å from a 3-fold site of O, with 2 O at 1.42 to 1.47 Å, 2 Hf at 2.20 to 2.40 Å and 1 Lu at 2.70 Å. A 3-fold site of O is empty, 1.07 Å from the O, 2.18 Å from the Lu and 2.44 Å from the N.", "energy_eV": {"HSE06": 1173.822}, "of_which_Kumagai_Oba_correction_eV": 0.322, "nearest_atoms": ["O -0.31 0.57 -0.01", "Lu 0.95 -1.27 0.36", "N -0.34 0.32 -1.40", "O -0.55 1.58 -2.12", "O -0.94 -2.15 -0.03", "O 1.60 -2.67 1.82", "Hf -2.14 1.50 0.70", "O 2.00 -2.73 -0.89", "Hf 1.54 1.05 -2.29", "O 1.86 -0.03 1.99", "O 2.45 -0.02 -0.74", "Hf 0.51 1.12 3.07", "Hf -1.73 -1.58 -1.85", "O -1.24 2.00 2.54", "O -2.81 -0.01 -0.66", "O -0.97 3.12 0.14", "O -0.68 -0.47 3.57", "O -2.30 -0.13 -3.29", "O 0.54 0.29 -4.02", "O 1.48 2.58 1.75", "O -3.08 -0.07 1.94"], "next_state_found": {"method": "HSE06", "higher_by_eV": {"HSE06": 0.07}, "net_spin_μB": 2, "structure": "One Lu lies 0.30 Å from a 7-fold site of Hf, with 6 O at 2.07 to 2.30 Å and 1 N at 2.46 Å. One N lies 0.91 Å from a 3-fold site of O, with 1 O at 1.24 Å, 2 Hf at 2.37 to 2.47 Å and 1 Lu at 2.46 Å. Those two atoms are 2.46 Å apart. Of the host's other atoms, these have drawn apart: Hf–O from 2.14 to 3.11 Å. Its largest moments, in μB, are 1.20 on N and 0.51 on O."}}, {"method": "HSE06", "charge": 1, "stable_for_fermi_levels_eV": [1.63, 2.05], "net_spin_μB": 1, "structure": "One O lies between the sites, with 1 N at 1.36 Å, 1 Hf at 2.20 Å, 1 Lu at 2.25 Å and 3 O at 2.62 to 2.78 Å. One Lu lies on a 7-fold site of Hf, with 6 O at 2.11 to 2.26 Å and 1 N at 2.41 Å. One N lies 0.67 Å from a 3-fold site of O, with 1 O at 1.36 Å, 2 Hf at 2.22 to 2.24 Å and 1 Lu at 2.41 Å. A 3-fold site of O is empty, 1.04 Å from the O, 2.23 Å from the Lu and 2.33 Å from the N. Its largest moments, in μB, are 0.67 on N and 0.17 on O.", "energy_eV": {"HSE06": 1175.448}, "of_which_Kumagai_Oba_correction_eV": 0.075, "nearest_atoms": ["O -0.34 0.61 -0.03", "Lu 0.94 -1.21 0.33", "N -0.27 0.10 -1.30", "O 1.58 -2.59 1.79", "O -0.97 -2.10 -0.03", "O 1.98 -2.62 -0.94", "Hf -2.17 1.62 0.64", "Hf 1.36 1.21 -2.33", "Hf -1.75 -1.49 -1.86", "O 1.84 0.07 1.95", "O 2.41 0.12 -0.77", "Hf 0.48 1.23 3.03", "O -1.26 2.13 2.48", "O -0.40 2.29 -2.63", "O -0.94 3.16 0.02", "O -2.83 0.11 -0.69", "O -0.72 -0.35 3.52", "O -2.31 0.01 -3.29", "O 0.46 0.37 -4.05", "O 1.45 2.69 1.71", "O -3.12 0.04 1.90"], "next_state_found": {"method": "HSE06", "higher_by_eV": {"HSE06": 0.07}, "net_spin_μB": 1, "structure": "One Lu lies on a 7-fold site of Hf, with 6 O at 2.12 to 2.33 Å and 1 N at 2.22 Å. One N lies 0.94 Å from a 3-fold site of O, with 1 O at 1.38 Å, 1 Hf at 2.19 Å and 1 Lu at 2.22 Å. Those two atoms are 2.22 Å apart. Its largest moments, in μB, are 0.77 on N and 0.12 on O."}}, {"method": "HSE06", "charge": 0, "stable_for_fermi_levels_eV": null, "net_spin_μB": 0, "structure": "One Lu lies on a 7-fold site of Hf, with 6 O at 2.14 to 2.33 Å and 1 N at 2.44 Å. One N lies 0.48 Å from a 4-fold site of O, with 1 O at 1.53 Å, 3 Hf at 2.10 to 2.28 Å and 1 Lu at 2.44 Å. Those two atoms are 2.44 Å apart. Of the host's other atoms, these have drawn apart: Hf–O from 2.05 to 2.68 Å.", "energy_eV": {"HSE06": 1177.651}, "of_which_Kumagai_Oba_correction_eV": 0}, {"method": "HSE06", "charge": -1, "stable_for_fermi_levels_eV": null, "net_spin_μB": 1, "structure": "One Lu lies on a 7-fold site of Hf, with 6 O at 2.13 to 2.33 Å and 1 N at 2.29 Å. One N lies on a 3-fold site of O, with 2 Hf at 2.07 to 2.08 Å, 1 Lu at 2.29 Å and 1 O at 2.68 Å. Those two atoms are 2.29 Å apart. Its largest moments, in μB, are 0.84 on N.", "energy_eV": {"HSE06": 1179.718}, "of_which_Kumagai_Oba_correction_eV": 0.114}, {"method": "HSE06", "charge": -2, "stable_for_fermi_levels_eV": [2.05, 5.69], "net_spin_μB": 0, "structure": "One Lu lies on a 7-fold site of Hf, with 6 O at 2.15 to 2.35 Å and 1 N at 2.27 Å. One N lies on a 4-fold site of O, with 3 Hf at 2.06 to 2.13 Å, 1 Lu at 2.27 Å and 2 O at 2.55 to 2.59 Å. Those two atoms are 2.27 Å apart.", "energy_eV": {"HSE06": 1181.6}, "of_which_Kumagai_Oba_correction_eV": 0.405, "nearest_atoms": ["Lu 0.57 0.78 -0.60", "N -0.57 -0.78 0.60", "Hf 0.13 -2.15 1.96", "Hf -2.02 0.37 1.54", "Hf -1.60 -1.73 -1.01", "O 2.43 -0.26 -0.31", "O 1.78 2.43 -1.36", "O -0.10 -0.69 -2.13", "O 1.38 1.53 1.36", "O -1.05 2.03 0.43", "O -0.59 1.92 -2.30", "O -2.88 -0.26 -0.34", "O -1.00 -3.32 0.34", "O -0.93 -0.64 3.25"], "next_state_found": {"method": "HSE06", "higher_by_eV": {"HSE06": 0.05}, "net_spin_μB": 0, "structure": "One Lu lies on a 7-fold site of Hf, with 6 O at 2.15 to 2.33 Å and 1 N at 2.29 Å. One N lies on a 4-fold site of O, with 3 Hf at 2.07 to 2.11 Å, 1 Lu at 2.29 Å and 2 O at 2.64 to 2.68 Å. Those two atoms are 2.29 Å apart."}}], "search": {"charges_tried": [-4, -3, -2, -1, 0, 1, 2, 3, 4, 5, 6, 7, 8], "r2SCAN_relaxations_in_the_small_cell": 749, "r2SCAN_relaxations_in_the_main_cell": 81, "HSE06_relaxations": 46}, "host_crystal": {"lattice": "relaxed in r²SCAN", "primitive_cell_Å": ["5.1140 0.0000 -0.0063", "0.0000 5.1815 0.0000", "-0.8642 0.0000 5.2243"], "atoms_Å": ["Hf 0.8923 0.2168 1.5230", "Hf 3.3574 4.9648 3.6950", "Hf 3.7896 2.8075 1.0828", "Hf 0.4602 2.3740 4.1351", "O -0.1845 3.8465 2.7241", "O 4.4343 1.3350 2.4938", "O 4.0022 1.2557 5.1060", "O 0.2476 3.9258 0.1120", "O 1.6318 0.8613 3.4243", "O 2.6180 4.3202 1.7937", "O 2.1859 3.4521 4.4058", "O 2.0639 1.7294 0.8121"], "static_permittivity_in_r2SCAN_xx_yy_zz": [19.8, 18.3, 15.0], "supercells": {"small": {"atoms": 96, "nearest_image_Å": 10.6}, "main": {"atoms": 144, "nearest_image_Å": 12.4, "matrix": [[-1, 2, -1], [1, 2, 1], [2, -1, -1]], "k_point": [0.23, -0.23, -0.208]}, "large": {"atoms": 288, "nearest_image_Å": 15.9}}}, "notes_on_the_results": {"notes_with_values_in_HSE06_unless_they_name_another_method": ["Lu_Hf–N_O(+5) has more of the host's atoms off their sites than at -2, so its further carriers may be held by the rearranged host as much as by the defect.", "Lu_Hf–N_O(+5) fits a point charge poorly, so its correction may be off by 0.2 eV, by a rough estimate.", "Lu_Hf–N_O(+4) has more of the host's atoms off their sites than at -2, so its further carriers may be held by the rearranged host as much as by the defect.", "Lu_Hf–N_O(+3) has more of the host's atoms off their sites than at -2, so its further carriers may be held by the rearranged host as much as by the defect.", "Lu_Hf–N_O(+2) has another spin within 0.1 eV, so its spin is undecided.", "Lu_Hf–N_O(+2) has more of the host's atoms off their sites than at -2, so its further carriers may be held by the rearranged host as much as by the defect.", "Lu_Hf–N_O(+1) has more of the host's atoms off their sites than at -2, so its further carriers may be held by the rearranged host as much as by the defect.", "Lu_Hf–N_O(0) has another spin within 0.1 eV, so its spin is undecided.", "Lu_Hf(+2) has a state in which atoms of the host have joined or left their sites to take the further holes, which isn't counted. It would lie under the less positive charges for a Fermi level below 0.54 eV.", "N_O(+6) has more of the host's atoms off their sites than at -1, so its further carriers may be held by the rearranged host as much as by the defect.", "N_O(+6) has a charge correction of 3.3 eV, so its energy is less sure.", "N_O(+6) fits a point charge poorly, so its correction may be off by 0.2 eV, by a rough estimate.", "N_O(+5) fits a point charge poorly, so its correction may be off by 0.2 eV, by a rough estimate.", "N_O(+3) has more of the host's atoms off their sites than at -1, so its further carriers may be held by the rearranged host as much as by the defect.", "In HSE06 the host traps a hole by itself, 0.10 eV from the band's edge, so a further one that a defect holds no more than 0.05 eV deeper isn't counted."]}, "run_times": ["search of many r²SCAN relaxations, four at a time, in the small cell, 15 runs (96 atoms): 1,176 to 5,524 s each on 16 vCPUs (AMD EPYC, Intel Xeon).", "r²SCAN relaxation, in the main cell, 90 runs: 79 to 728 s each on 8 vCPUs (AMD EPYC, Intel Xeon).", "HSE06 band edges, in the primitive cell (12 atoms): 17 s on 32 vCPUs (AMD EPYC).", "r²SCAN band edges, in the primitive cell, 2 runs (12 atoms): 8 to 42 s each on 32 vCPUs (AMD EPYC).", "HSE06 relaxation, in the main cell, 47 runs: 7 to 30 s each on one H100.", "r²SCAN relaxation, in the large cell: 94 s on 32 vCPUs (AMD EPYC).", "r²SCAN relaxation, in the large cell, 7 runs: 7 to 16 s each on one H100.", "PBE0 relaxation, in the main cell, 8 runs: 7 to 16 s each on one H100.", "PBE0 band edges, in the primitive cell (12 atoms): 15 s on 32 vCPUs (AMD EPYC)."]}